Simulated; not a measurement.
{"formula": "Sm2Te3", "space_group": "Pnma", "property": "electric field gradients and quadrupole couplings", "method": {"name": "r²SCAN+rVV10", "program": "our DFT code", "known_error": "In our tests on 74 crystals, 83 quadrupole couplings of various elements lay typically 10% from the measured ones, and within 25% four times in five, though small ones can be far off."}, "notes": ["The gradients are for atoms at rest. Vzz is the tensor's principal value of largest size. A site's number counts its element's sites in the structure's order.", "Spin–orbit coupling is left out, which can move the gradients at and beside Te. In our tests it moved some heavy elements' by next to nothing, and Bi's in Bi₂Se₃ by over half.", "The remaining notes are on the crystal's structure and ground state.", "Sm is calculated as trivalent, with its 4f electrons held in the core, so their moment and levels are left out. Its PAW file is pslibrary's, regenerated with an added f projector that was set by agreement with VASP.", "Sm's empty 4f level may really lie below the conduction band, and narrow the gap.", "The ground state leaves out spin–orbit coupling, which may narrow or close its gap.", "Without spin–orbit coupling, a narrow gap in r²SCAN+rVV10 of a compound of Sb, Te, Hg or Tl can be too wide as well as too narrow."], "caution": "Some of these results are doubtful; see the notes after them.", "structure": {"cell": {"a": 12.142, "b": 4.348, "c": 11.895}, "sites": [["Sm", "4c", 0.0172, 0.25, 0.1877], ["Sm", "4c", 0.1961, 0.25, 0.4979], ["Te", "4c", 0.1186, 0.25, 0.9431], ["Te", "4c", 0.2756, 0.25, 0.1969], ["Te", "4c", 0.4571, 0.25, 0.8763]], "relaxed_in": "r²SCAN+rVV10", "starting_structure": "a calculated one from the Materials Project"}, "values": {"sites": {"Sm1": {"Vzz_1e21_V_per_m2": null}, "Sm2": {"Vzz_1e21_V_per_m2": null}, "Te1": {"Vzz_1e21_V_per_m2": -6.54, "asymmetry": 0.34, "Vzz_axis": "towards a neighbouring Sm"}, "Te2": {"Vzz_1e21_V_per_m2": 6.12, "asymmetry": 0.16, "Vzz_axis": "at 72° to its shortest bond (to Sm)"}, "Te3": {"Vzz_1e21_V_per_m2": -6.0, "asymmetry": 0.24, "Vzz_axis": "towards a neighbouring Sm"}}}, "ground_state": {"method": "r²SCAN+rVV10", "program": "our DFT code", "energy_above_hull_meV_per_atom": 0, "magnetic_order_without_4f_moments": "none"}, "notes_on_the_results": {"notes": ["In 10²¹ V/m², Vzz comes out as +4.98 (asymmetry 0.52) at Sm1 and −4.08 (asymmetry 0.46) at Sm2. That isn't given as a value, since the 4f electrons are frozen as a round shell, which leaves out their own gradient.", "By Löwdin's projections, Te1's p orbital along the axis of Vzz holds 1.55 electrons, and the two across it 1.51 each on average; Te2's p orbital along the axis of Vzz holds 1.51 electrons, and the two across it 1.55 each on average; Te3's p orbital along the axis of Vzz holds 1.57 electrons, and the two across it 1.51 each on average. These counts move charge from anions to cations, so they compare only between sites with like neighbours, and to about 0.03 electron. In our tests an imbalance of under 0.2 electron followed the gradient poorly.", "The remaining notes are on the crystal's structure and ground state.", "Learned potentials relaxed some other structures of this formula and put them higher, and DFT didn't calculate them, so one may still be lower.", "A further run in VASP shows that spin–orbit coupling may open, close or invert a gap in the ground state."]}, "run_times": {"this_property": ["Our DFT code, r²SCAN+rVV10 single point with electric field gradients (20 atoms, 84 k-points): 23 s on 16 vCPUs (AMD EPYC).", "Our DFT code, r²SCAN+rVV10 single point (20 atoms, 84 k-points): 28 s on 16 vCPUs (AMD EPYC).", "Together these used 14 vCPU-minutes."]}}